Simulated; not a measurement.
{"formula": "Cd3BeTe4", "space_group": "I-42m", "property": "point defect", "of": {"defect": "N on Te's site"}, "method": {"name": "r²SCAN+rVV10 supercell at one k-point, searched from several starting structures in PBEsol, corrected for its size, and set against HSE06's band edges", "program": "VASP 6.6.1, with our DFT code for the band edges and the permittivity, and pydefect 0.10.1 for the correction", "known_error": "Twenty-four acceptors' levels were 0.26 eV from measured ones on average, and mostly too deep; formation energies were 0.5 eV off for Schottky and Frenkel pairs, nearly all in halides, and a like calculation of neutral oxygen vacancies was 0.8 eV off."}, "notes": ["Charges from +1 to −1 were calculated, in a supercell of 48 atoms whose images lie 11.8 Å apart. There, at one mean-value k-point, away from Γ, VASP relaxed nine defect structures with PBEsol, and then, with r²SCAN+rVV10, the best at each charge that the defect held. A relaxation stops, often at its first step in the second functional, once it is predicted to gain under 4 meV more in the first or 8 meV in the second, and that gain is counted. One that runs out of steps may have up to 50 meV left. The size correction (after Kumagai and Oba) uses a static permittivity of 10.1 to 10.4 by axis.", "N₂ is taken as no richer than at 1000 K and 1 bar, and all else is at 0 K.", "Only the nearest neighbours are listed, so longer bonds may be left out.", "The remaining notes are on the crystal's structure and ground state.", "The gap in r²SCAN+rVV10 is typically 20 to 30% too narrow, by our tests.", "With spin–orbit coupling a gap in r²SCAN+rVV10 is usually too narrow, so it needn't be nearer the real one than the gap without."], "structure": {"cell": {"a": 6.305, "c": 12.496}, "sites": [["Cd", "2a", 0, 0, 0], ["Cd", "4d", 0, 0.5, 0.25], ["Be", "2b", 0, 0, 0.5], ["Te", "8i", 0.2248, 0.2248, 0.3857]], "relaxed_in": "r²SCAN+rVV10", "starting_structure": "a calculated one from the Alexandria database"}, "values": {"host_band_gap_eV": 2.07, "stable_charges": [0, -1], "transition_levels": [{"charges": "0/-1", "above_valence_band_eV": 0.06, "below_conduction_band_eV": 2.01, "kind": "shallow acceptor"}], "formation_energy_with_fermi_level_at_valence_band_top_eV": {"+1": 4.58, "0": 4.5, "-1": 4.56}, "formation_energy_with_fermi_level_in_mid_gap_eV": 3.53, "growth_for_these_energies": {"favours_the_defect": "most", "chemical_potentials_from_elements_at_0_K_eV": {"N": -1.77, "Te": 0.0}, "in_equilibrium_with": ["the phases into which the crystal would decompose, in its place", "elemental Te", "solid BeTe from the Materials Project", "solid Be₃N₂ from the Materials Project"]}}, "ground_state": {"method": "r²SCAN+rVV10", "program": "our DFT code", "energy_above_hull_meV_per_atom": 15, "magnetic_order": "none"}, "notes_on_the_results": {"notes": ["Aligned by the mean electrostatic potential, HSE06's valence-band top lies 0.23 eV below r²SCAN+rVV10's, and its conduction-band bottom 0.15 eV above r²SCAN+rVV10's, whose gap is 1.68 eV with the supercell's settings. These values leave out spin–orbit coupling, which narrows the ground state's gap by 0.27 eV. Unless it is said below, a deep level stays put while those edges move, so its depth changes by that edge's shift.", "The level (0/−1) is shallow: no deeper state of its hole was found by a search that began in PBEsol, and a hydrogen-like model with a calculated band mass of 0.45 free-electron masses binds it by roughly 0.057 eV. No positive state was found to be stable in the gap (though the crossing (+1/−1) lies only 0.01 eV inside the valence band).", "At a charge of −1, it has 1 Be at 1.61 Å and 3 Cd at 2.23 Å, where Te had 1 Be at 2.46 Å and 3 Cd at 2.81 to 2.84 Å, and one Be atom has moved 0.8 Å towards the defect's site.", "At a charge of +1 it or the atoms near it can rearrange, but the best such structure that was found misses being stable by 0.08 eV where it comes nearest: it has 1 Be at 1.63 Å and 2 Cd at 2.29 Å, where Te had 1 Be at 2.46 Å and 3 Cd at 2.81 to 2.84 Å (of which 1 Cd is now 4.67 Å away), and lies 1.2 Å off the site, and one Te atom has moved 0.8 Å towards the defect's site.", "These energies put the crystal 15 meV per atom above its competing phases of other formulas, which is within the functional's error, so it is taken as level with them, which narrows the chemical potentials' range or fixes them."]}, "run_times": {"this_property": ["Our DFT code, r²SCAN single point, 2 runs (8 atoms): 8 s (36 k-points) and 11 s (147 k-points) on 4 vCPUs (AMD EPYC).", "Our DFT code, r²SCAN single point with band energies, 2 runs (8 atoms, 36 k-points): 7 s (bands at 3 k-points) and 16 s (bands at 39 k-points) on 4 vCPUs (AMD EPYC).", "Our DFT code, HSE06 single point with band energies (8 atoms, 75 k-points, bands at 2 k-points): 69 s on 16 vCPUs (AMD EPYC).", "Our DFT code, r²SCAN single point with band energies (8 atoms, 75 k-points, bands at 4 k-points): 9 s on 4 vCPUs (AMD EPYC).", "Our DFT code, r²SCAN DFPT Γ-point phonons, permittivity and Born charges with their ground state (8 atoms, 75 k-points, 6×6×6 k-mesh for the density and further k-points of its own for the field's response): 51 s on 16 vCPUs (AMD EPYC).", "pydefect, finite-size charge corrections, 8 runs: 2 to 3 s each on 4 vCPUs (AMD EPYC), summing to 17 s.", "Its runs, timed or not, include those on the perfect crystal, and any on an element, but not those behind its hull of competing phases."]}}